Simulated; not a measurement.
{"formula": "MgCoIr", "space_group": "Imma", "property": "altermagnetism and spin splitting", "method": {"name": "r²SCAN", "program": "The DFT code and BoltzTraP2 26.3.1", "known_error": "Its classing of a given order agreed with a second analysis for all 137 antiferromagnets in our tests, and r²SCAN overstated the largest splitting by 40% in the one metal that we set against photoemission (Yang et al., arXiv:2405.12575)."}, "notes": ["The remaining notes are on the crystal's structure and ground state.", "r²SCAN puts the magnetic metals Cr, Fe and Co too low in energy beside many of their compounds, so one that has been made can seem unstable, most of all where that element is among its competing phases.", "r²SCAN can give a metal moments that are too large, or that the real one lacks, and can choose the wrong order."], "values": {"is_altermagnet": true, "largest_spin_moment_within_a_sphere_μB": 1.72, "wave_type": "d", "mean_splitting_in_the_top_1_eV_of_filled_states_eV": 0.217, "mean_splitting_in_the_bottom_1_eV_of_empty_states_eV": 0.22, "largest_splitting_in_those_filled_states_eV": 1.041, "largest_spin_polarisation_of_a_current_percent": 75, "is_clearly_below_other_sorts_of_order": null, "best_other_order_less_best_altermagnet_meV_per_magnetic_atom": 14}, "structure": {"cell": {"a": 4.929, "b": 5.309, "c": 6.791}, "sites": [["Mg", "4e", 0, 0.25, 0.6274], ["Co", "4c", 0.25, 0.25, 0.25], ["Ir", "4a", 0, 0, 0]], "relaxed_in": "r²SCAN", "starting_structure": "a calculated one from the Alexandria database"}, "ground_state": {"method": "r²SCAN", "program": "dft", "energy_above_hull_meV_per_atom": 78, "magnetic_order": "antiferromagnetic"}, "notes_on_the_results": {"notes": ["In the calculated order, spins are opposed in all of the Co–Co pairs at 2.46 Å. The real crystal's pattern can be another.", "It is an altermagnet, of d-wave type. No translation or inversion takes one spin's atoms to the other's, but a twofold rotation does. So the two spins' bands are split, with a sign that changes across two surfaces through Γ. Of the orders that were searched, the best that isn't an altermagnet lies 14 meV per Co higher. An order that alternates from cell to cell is no altermagnet. For each of the 4 distinct ways to double the cell, the one that is most like this order was also run, with no atom moved from this order's own relaxed structure. The lowest of those, which alternates across the (011) planes, lies 36 meV per Co higher. The energy that is given for the best other order counts the lowest of the doubled cells too.", "The splittings leave out spin–orbit coupling, and are between each band and the same band of the other spin at its k-point. A mean splitting is over a mesh of 1,009 k-points that is skewed to keep off the planes where symmetry allows no splitting. The largest splitting found in the top 1 eV of the filled states is 1.04 eV, between −0.39 and +0.65 eV from the Fermi level, at a point near k = (0.38, 0, 0.54). Bands are paired in order of energy, which understates a splitting where they cross. By BoltzTraP2, at 300 K and with one relaxation time for both spins, a current is polarised by up to 75%, one way along [1 0 1] and the other way along [1 0 −1]. Here k is in the reciprocal axes of the conventional cell."]}, "run_times": {"this_property": ["r²SCAN single point with band energies (6 atoms, 10×10×10 k-mesh, bands at 504 k-points, spin-polarised): 14 s on 16 vCPUs (AMD EPYC).", "BoltzTraP2, band interpolation and Boltzmann transport for one spin (6 atoms, 8 bands, 595 irreducible k-points): 4 s on 16 vCPUs (AMD EPYC).", "r²SCAN single point (6 atoms, 8×8×8 k-mesh, spin-polarised): 41 s on 4 vCPUs (Intel Xeon).", "r²SCAN single point, 4 runs (12 atoms, 256 k-points, spin-polarised): 22 to 42 s each on 16 vCPUs, summing to 2.1 min.", "Together these used 41 vCPU-minutes."]}}